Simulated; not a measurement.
{"formula": "K4I2O9", "space_group": "P6_3/mmc", "property": "infrared spectrum", "method": {"name": "r²SCAN, from the harmonic vibrations at Γ and the Born charges", "program": "dft", "known_error": "In our tests of r²SCAN on 200 measured infrared and Raman lines of 41 crystals, half of the frequencies were within 1.6% and nine in ten within 7%, soft ones worst, but no intensity was compared with a measurement."}, "notes": ["By symmetry, the optical modes are 5A1g + 6E1g + 8E2g, seen in Raman spectra alone; 6A2u + 8E1u, seen in infrared spectra alone; and A1u + 2A2g + 6B1g + 2B1u + B2g + 6B2u + 7E2u, seen in neither.", "Only a few kinds of bond are examined in naming a mode's motion, so it may also stretch others.", "The lines are at their harmonic, transverse frequencies, and a negative one is imaginary. Stability away from Γ wasn't calculated. Intensities are areas, averaged over directions and for a mole of the formula as it's written. A relative one has the largest as 100, and is null where symmetry forbids the line. Brackets give the direction of the field that is absorbed. Only the main shares of the kinetic energy are given.", "The values leave out spin–orbit coupling.", "The remaining notes are on the crystal's structure and ground state.", "The gap in r²SCAN is typically 20 to 30% too narrow, by our tests."], "caution": "Some of these results are doubtful; see the notes after them.", "structure": {"cell": {"a": 6.102, "c": 15.942}, "sites": [["K", "2a", 0, 0, 0], ["K", "2b", 0, 0, 0.25], ["K", "4f", "1/3", "2/3", 0.1104], ["I", "4f", "1/3", "2/3", 0.6595], ["O", "6h", 0.5315, 0.063, 0.25], ["O", "12k", 0.1828, 0.3656, 0.6066]], "relaxed_in": "r²SCAN", "starting_structure": "a measured one from the Crystallography Open Database"}, "values": {"infrared_active_lines": 14, "strongest_line_cm-1": null, "as_calculated_for_the_unstable_structure": {"strongest_line_cm-1": 796, "its_intensity_km_per_mol": 1464, "total_intensity_km_per_mol": 4900, "highest_polar_longitudinal_frequency_cm-1": 835, "lines": [{"frequency_cm-1": -57, "symmetry": "A2g", "relative_intensity": null, "raman_active": false, "kinetic_energy": "O 100%", "motion": "turns I₂O₉ groups"}, {"frequency_cm-1": -51, "symmetry": "B1u", "relative_intensity": null, "raman_active": false, "kinetic_energy": "O 100%", "motion": "turns I₂O₉ groups"}, {"frequency_cm-1": -23, "symmetry": "E1g", "relative_intensity": null, "raman_active": true, "kinetic_energy": "O 65%, I 31%", "motion": "turns I₂O₉ groups"}, {"frequency_cm-1": 13, "symmetry": "E2u", "relative_intensity": null, "raman_active": false, "kinetic_energy": "O 57%, I 36%", "motion": "turns I₂O₉ groups"}, {"frequency_cm-1": 22, "symmetry": "B1g", "relative_intensity": null, "raman_active": false, "kinetic_energy": "K 78%"}, {"frequency_cm-1": 34, "symmetry": "A2u (∥ c)", "relative_intensity": 7, "raman_active": false, "kinetic_energy": "K 85%"}, {"frequency_cm-1": 43, "symmetry": "E2g", "relative_intensity": null, "raman_active": true, "kinetic_energy": "I 47%, O 29%, K 24%", "motion": "shifts I₂O₉ groups"}, {"frequency_cm-1": 62, "symmetry": "A1g", "relative_intensity": null, "raman_active": true, "kinetic_energy": "K 99%"}, {"frequency_cm-1": 78, "symmetry": "B2u", "relative_intensity": null, "raman_active": false, "kinetic_energy": "K 100%"}, {"frequency_cm-1": 82, "symmetry": "B1g", "relative_intensity": null, "raman_active": false, "kinetic_energy": "I 48%, K 33%, O 19%", "motion": "shifts I₂O₉ groups"}, {"frequency_cm-1": 87, "symmetry": "E2u", "relative_intensity": null, "raman_active": false, "kinetic_energy": "K 90%"}, {"frequency_cm-1": 95, "symmetry": "E1g", "relative_intensity": null, "raman_active": true, "kinetic_energy": "K 94%"}, {"frequency_cm-1": 98, "symmetry": "E1u (⊥ c)", "relative_intensity": 25, "raman_active": false, "kinetic_energy": "K 81%"}, {"frequency_cm-1": 100, "symmetry": "E2g", "relative_intensity": null, "raman_active": true, "kinetic_energy": "K 82%"}, {"frequency_cm-1": 103, "symmetry": "A2u (∥ c)", "relative_intensity": 0, "raman_active": false, "kinetic_energy": "K 92%"}, {"frequency_cm-1": 106, "symmetry": "B1g", "relative_intensity": null, "raman_active": false, "kinetic_energy": "K 87%"}, {"frequency_cm-1": 115, "symmetry": "B2g", "relative_intensity": null, "raman_active": false, "kinetic_energy": "O 100%", "motion": "bends I₂O₉ groups"}, {"frequency_cm-1": 116, "symmetry": "E1u (⊥ c)", "relative_intensity": 4, "raman_active": false, "kinetic_energy": "K 97%"}, {"frequency_cm-1": 118, "symmetry": "E2g", "relative_intensity": null, "raman_active": true, "kinetic_energy": "K 92%"}, {"frequency_cm-1": 119, "symmetry": "A1u", "relative_intensity": null, "raman_active": false, "kinetic_energy": "O 100%", "motion": "bends I₂O₉ groups"}, {"frequency_cm-1": 145, "symmetry": "E2u", "relative_intensity": null, "raman_active": false, "kinetic_energy": "K 75%, O 17%"}, {"frequency_cm-1": 154, "symmetry": "E1u (⊥ c)", "relative_intensity": 8, "raman_active": false, "kinetic_energy": "K 64%, O 36%"}, {"frequency_cm-1": 176, "symmetry": "E2g", "relative_intensity": null, "raman_active": true, "kinetic_energy": "O 96%", "motion": "bends I₂O₉ groups"}, {"frequency_cm-1": 184, "symmetry": "B2u", "relative_intensity": null, "raman_active": false, "kinetic_energy": "K 84%"}, {"frequency_cm-1": 185, "symmetry": "E1g", "relative_intensity": null, "raman_active": true, "kinetic_energy": "I 54%, O 44%", "motion": "bends I₂O₉ groups"}, {"frequency_cm-1": 188, "symmetry": "E1u (⊥ c)", "relative_intensity": 2, "raman_active": false, "kinetic_energy": "O 66%, K 30%", "motion": "bends I₂O₉ groups"}, {"frequency_cm-1": 193, "symmetry": "A2u (∥ c)", "relative_intensity": 11, "raman_active": false, "kinetic_energy": "K 92%"}, {"frequency_cm-1": 201, "symmetry": "E2u", "relative_intensity": null, "raman_active": false, "kinetic_energy": "I 41%, O 31%, K 27%"}, {"frequency_cm-1": 232, "symmetry": "A2g", "relative_intensity": null, "raman_active": false, "kinetic_energy": "O 100%", "motion": "bends I₂O₉ groups"}, {"frequency_cm-1": 232, "symmetry": "B1u", "relative_intensity": null, "raman_active": false, "kinetic_energy": "O 100%", "motion": "bends I₂O₉ groups"}, {"frequency_cm-1": 262, "symmetry": "A1g", "relative_intensity": null, "raman_active": true, "kinetic_energy": "I 57%, O 43%", "motion": "bends I₂O₉ groups"}, {"frequency_cm-1": 275, "symmetry": "B2u", "relative_intensity": null, "raman_active": false, "kinetic_energy": "I 50%, O 34%, K 16%", "motion": "bends I₂O₉ groups"}, {"frequency_cm-1": 307, "symmetry": "E2u", "relative_intensity": null, "raman_active": false, "kinetic_energy": "O 99%", "motion": "bends I₂O₉ groups"}, {"frequency_cm-1": 313, "symmetry": "E1g", "relative_intensity": null, "raman_active": true, "kinetic_energy": "O 99%", "motion": "bends I₂O₉ groups"}, {"frequency_cm-1": 325, "symmetry": "E1u (⊥ c)", "relative_intensity": 6, "raman_active": false, "kinetic_energy": "O 96%", "motion": "bends I₂O₉ groups"}, {"frequency_cm-1": 331, "symmetry": "E2g", "relative_intensity": null, "raman_active": true, "kinetic_energy": "O 96%", "motion": "bends I₂O₉ groups"}, {"frequency_cm-1": 361, "symmetry": "A2u (∥ c)", "relative_intensity": 38, "raman_active": false, "kinetic_energy": "O 77%, I 22%", "motion": "bends I₂O₉ groups"}, {"frequency_cm-1": 399, "symmetry": "B1g", "relative_intensity": null, "raman_active": false, "kinetic_energy": "O 89%", "motion": "bends I₂O₉ groups"}, {"frequency_cm-1": 424, "symmetry": "A1g", "relative_intensity": null, "raman_active": true, "kinetic_energy": "O 66%, I 33%", "motion": "bends I₂O₉ groups"}, {"frequency_cm-1": 424, "symmetry": "B2u", "relative_intensity": null, "raman_active": false, "kinetic_energy": "O 67%, I 32%", "motion": "bends I₂O₉ groups"}, {"frequency_cm-1": 440, "symmetry": "E2g", "relative_intensity": null, "raman_active": true, "kinetic_energy": "O 85%", "motion": "bends I₂O₉ groups"}, {"frequency_cm-1": 440, "symmetry": "E1u (⊥ c)", "relative_intensity": 26, "raman_active": false, "kinetic_energy": "O 85%", "motion": "bends I₂O₉ groups"}, {"frequency_cm-1": 448, "symmetry": "E2u", "relative_intensity": null, "raman_active": false, "kinetic_energy": "O 97%", "motion": "stretches I–O antisymmetrically"}, {"frequency_cm-1": 448, "symmetry": "E1g", "relative_intensity": null, "raman_active": true, "kinetic_energy": "O 97%", "motion": "stretches I–O antisymmetrically"}, {"frequency_cm-1": 537, "symmetry": "A2u (∥ c)", "relative_intensity": 50, "raman_active": false, "kinetic_energy": "O 89%", "motion": "stretches I–O"}, {"frequency_cm-1": 555, "symmetry": "E1u (⊥ c)", "relative_intensity": 29, "raman_active": false, "kinetic_energy": "O 92%", "motion": "stretches I–O"}, {"frequency_cm-1": 555, "symmetry": "E2g", "relative_intensity": null, "raman_active": true, "kinetic_energy": "O 92%", "motion": "stretches I–O"}, {"frequency_cm-1": 590, "symmetry": "B1g", "relative_intensity": null, "raman_active": false, "kinetic_energy": "O 87%", "motion": "stretches I–O"}, {"frequency_cm-1": 648, "symmetry": "A1g", "relative_intensity": null, "raman_active": true, "kinetic_energy": "O 100%", "motion": "stretches I–O symmetrically"}, {"frequency_cm-1": 649, "symmetry": "B2u", "relative_intensity": null, "raman_active": false, "kinetic_energy": "O 100%", "motion": "stretches I–O symmetrically"}, {"frequency_cm-1": 791, "symmetry": "A2u (∥ c)", "relative_intensity": 30, "raman_active": false, "kinetic_energy": "O 95%", "motion": "stretches I–O symmetrically"}, {"frequency_cm-1": 794, "symmetry": "E1g", "relative_intensity": null, "raman_active": true, "kinetic_energy": "O 89%", "motion": "stretches I–O antisymmetrically"}, {"frequency_cm-1": 795, "symmetry": "E2g", "relative_intensity": null, "raman_active": true, "kinetic_energy": "O 88%", "motion": "stretches I–O antisymmetrically"}, {"frequency_cm-1": 796, "symmetry": "E2u", "relative_intensity": null, "raman_active": false, "kinetic_energy": "O 89%", "motion": "stretches I–O antisymmetrically"}, {"frequency_cm-1": 796, "symmetry": "E1u (⊥ c)", "relative_intensity": 100, "raman_active": false, "kinetic_energy": "O 87%", "motion": "stretches I–O antisymmetrically"}, {"frequency_cm-1": 817, "symmetry": "B1g", "relative_intensity": null, "raman_active": false, "kinetic_energy": "O 92%", "motion": "stretches I–O symmetrically"}, {"frequency_cm-1": 822, "symmetry": "A1g", "relative_intensity": null, "raman_active": true, "kinetic_energy": "O 91%", "motion": "stretches I–O symmetrically"}, {"frequency_cm-1": 823, "symmetry": "B2u", "relative_intensity": null, "raman_active": false, "kinetic_energy": "O 91%", "motion": "stretches I–O symmetrically"}]}}, "ground_state": {"method": "r²SCAN", "program": "dft", "energy_above_hull_meV_per_atom": 0, "magnetic_order": "none"}, "notes_on_the_results": {"notes": ["No line or strength counts as a value, since the structure is unstable.", "The Born charges, as means over directions and each element's atoms, are 1.25 for K, 3.96 for I and −1.43 for O. A line's dipole needn't follow from the mean Born charges, since their principal values run from 0.82 to 1.68 for K and from −2.04 to −0.97 for O.", "An imaginary frequency means that in r²SCAN the crystal would distort along that vibration. Moving the atoms along the vibration at 57i cm⁻¹ would lower the space group to P6_3/m."]}, "run_times": {"this_property": ["r²SCAN DFPT Γ-point phonons, permittivity and Born charges with their ground state (30 atoms, 50 k-points, further k-points of its own for the field's response): 2.4 min on 16 vCPUs (AMD EPYC)."]}}